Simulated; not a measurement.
{"formula": "HfGeMoO6", "space_group": "P4_2nm", "property": "magnetic ground state among collinear orders", "method": {"name": "r²SCAN+U (U = 2.7 eV on Mo)", "program": "dft", "known_error": "On oxides and halides with a U in our tests, it told rightly whether a magnet has a net moment or is an antiferromagnet in 158 of 184, missed measured ordered moments by 0.3 μB on average, and gave an order to 10 of 11 that really have none. Its competing phases and elements may have used any of our builds. Put on one zero, their energies agreed within 0.13 meV per atom in nine of ten, but about one magnetic run in fifty ended in another state."}, "notes": ["The moments are spins alone, and a site's is that within a sphere whose radius is about 0.4 of its atom's shortest bond. That holds only a third to three quarters of a 4d or 5d ion's spin.", "The values with spin–orbit coupling rest on a further run, with no atom moved and the spins started along c. All the others leave it out.", "The gap in r²SCAN+U may be too narrow, but a U on Mo or W can also open a gap in a crystal that is really a metal."], "caution": "Some of these results are doubtful; see the notes after them.", "values": {"magnetic_order": "antiferromagnetic", "kind_of_order_is_decided_in_this_method": true, "net_moment_μB_per_formula_unit": 0.0, "site_moments_μB": {"Mo": [1.12, -1.12]}, "with_spin_orbit": {"sizes_of_spin_moments_μB": {"Mo": 1.12}}, "without_it_on_the_same_k_points": {"sizes_of_spin_moments_μB": {"Mo": 1.12}}, "list_of_orders": [{"order": "the ground state's order (spins opposed in all of the Mo–Mo pairs at 4.65 Å and half at 5.68 Å)", "energy_meV_per_magnetic_atom": -11.7}, {"order": "spins opposed in half of the Mo–Mo pairs at 4.65 Å and half at 5.68 Å", "energy_meV_per_magnetic_atom": -6.5}, {"order": "spins opposed in none of the Mo–Mo pairs at 4.65 Å and all at 5.68 Å", "energy_meV_per_magnetic_atom": -2.7}, {"order": "spins opposed in none of the Mo–Mo pairs at 4.65 Å and half at 5.68 Å", "energy_meV_per_magnetic_atom": -1.6}, {"order": "parallel spins", "energy_meV_per_magnetic_atom": 0}]}, "structure": {"cell": {"a": 4.65, "c": 9.259}, "sites": [["Hf", "2a", 0, 0, 0], ["Ge", "2a", 0, 0, 0.3376], ["Mo", "2a", 0, 0, 0.6715], ["O", "4c", 0.1868, 0.1868, 0.4942], ["O", "4c", 0.1936, 0.1936, 0.1813], ["O", "4c", 0.2117, 0.2117, 0.8365]], "relaxed_in": "r²SCAN+U (U = 2.7 eV on Mo)", "starting_structure": "a calculated one from the Alexandria database"}, "ground_state": {"method": "r²SCAN+U", "program": "dft", "energy_above_hull_meV_per_atom": 80}, "notes_on_the_results": {"notes": ["By their coarse meshes of k-points, the list's energies can be several meV off.", "Spins are opposed in all of the Mo–Mo pairs at 4.65 Å and in half at 5.68 Å. The spins form (111) layers 1.5 Å apart, two up and two down.", "This is the lowest state found from eight collinear starts. The list's distances and energies, per Mo, are from rougher runs with fewer k-points, on the structure relaxed from parallel spins. With the full k-points, and relaxed only where that promised a gain, this state lies 11.7 meV per Mo below parallel spins. Relaxing this order promised next to no gain, so its structure is the one to which the parallel start relaxed. The list leaves out the state without moments, which lies at +753.", "The electrons with a U may settle in several states, and this is the lowest that a search found in this cell."]}}